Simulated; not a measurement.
{"formula": "HfTi4In", "space_group": "Cmmm", "property": "optical response and colour of a metal", "method": {"name": "r²SCAN", "program": "dft", "known_error": "In our tests on 21 metals, its reflectance near 633 nm missed the measured one by 4 percentage points in the median, but by 19 to 28 in copper, TiN and AuAl₂, and in an earlier test by 38 in VN."}, "notes": ["The spectrum is that of independent particles, without local fields or spin–orbit coupling. The free electrons' damping isn't calculated, but taken as 0.1 eV. The transitions between bands are smeared by 0.1 eV, and their lifetimes, which would smooth peaks and dips, are left out.", "A reflectance is a flat surface's at normal incidence, and the colour is that of its mirror reflection in daylight. They and ε are means over polarisations. The film is free-standing and has that mean ε, and the sunlight is AM1.5G. The sphere is far smaller than the wavelength, and a value for a range is a mean over photon energy.", "These are the figures of the magnetic order that is given, and can change much with that order. The plasma energy and colour can be far off if the moments are false.", "The lowest plasmon is taken as the first energy at which ε₁ rises through zero with an ε₂ under 2, or under 5 if that zero is sharp. The strongest peak of energy loss can lie far higher. Over 8 eV ε₁ often grazes zero, so the plasmon can be many eV wide, and another zero could have counted. Its energy hasn't been tested against measurement.", "The remaining notes are on the crystal's structure and ground state.", "r²SCAN can give a metal moments that are too large, or that the real one lacks, and can choose the wrong order."], "structure": {"cell": {"a": 4.371, "b": 12.205, "c": 4.227}, "sites": [["Hf", "2a", 0, 0, 0], ["Ti", "4i", 0, 0.3232, 0], ["Ti", "4j", 0, 0.171, 0.5], ["In", "2c", 0.5, 0, 0.5]], "relaxed_in": "r²SCAN", "starting_structure": "a calculated one from the Alexandria database"}, "values": {"unscreened_plasma_energy_of_free_electrons_eV": 2.3, "least_unscreened_plasma_energy_over_polarisations_eV": 1.75, "polarisation_of_plasmon_and_onset": "along a", "lowest_plasmon_eV": 16.33, "interband_onset_eV": null, "reflectance_percent": {"450 nm": 56, "550 nm": 57, "633 nm": 58, "650 nm": 58}, "permittivity_at_633_nm": {"ε1": -0.46, "ε2": 27}, "interband_ε2": {"0.5 eV": 65, "0.75 eV": 44, "1 eV": 39, "1.25 eV": 39, "1.5 eV": 32, "2 eV": 26, "3 eV": 15, "5 eV": 6.7}, "plasmonic_quality_−ε1/ε2_at_633_nm": 0.02, "colour_CIELAB": {"L*": 80, "a*": 1, "b*": 1, "C*": 2}, "sunlight_absorbed_by_an_opaque_piece_percent": 41, "daylight_through_a_10_nm_film_percent": 20, "width_of_hyperbolic_range_eV": 0.0, "absorption_of_a_small_sphere_in_water_um2_per_um3": {"400 to 700 nm": 13, "700 to 1350 nm": 4.1}, "mean_interband_ε2_from_800_to_2500_nm": 41}, "ground_state": {"method": "r²SCAN", "program": "dft", "energy_above_hull_meV_per_atom": 45, "magnetic_order": "antiferromagnetic"}, "notes_on_the_results": {"notes": ["The free electrons' plasma energy is 2.30 eV (2.6 along a, 1.8 along b and 2.4 along c). The plasmon is given for light polarised along a, where the crystal conducts best. That polarisation's ε₁ first rises through zero at 0.58 eV, but with an ε₂ of 47 that is too damped to count as a plasmon. The lowest zero that is sharp, or has little loss, is the plasmon at 16.33 eV.", "Up to 8 eV, the mean ε₂ of the transitions between bands has a local peak of 6.3 at 6.4 eV. For light polarised along a, the ε₂ of the transitions between bands is already over 1 at 0.3 eV, the lowest energy that is looked at, so no onset is given. A clear window, in which it stays under 1 just above the plasmon, is looked for only where the plasmon lies under 5 eV.", "At 633 nm, by axis, ε is −1.1 + 30i along a, 1.8 + 22i along b and −2.1 + 27i along c. Depending on the polarisation, it reflects 61% along a, 54% along b and 60% along c, a contrast of 6 points by the unrounded values.", "The absorption of a small sphere of it in water has no strong, clear peak between 0.5 and 5 eV, but rises to 77 μm² per μm³ by 5 eV. The sphere's plasmon needs ε₁ near −3.5 and a small ε₂.", "From 1.89 eV to 2.62 eV, ε₁ is negative for one polarisation and positive for another, and that is the widest of several such stretches. But to count as hyperbolic it has to be larger in size than ε₂ in both, and no such range is 0.05 eV wide. Within that stretch it comes nearest at 2.36 eV, where ε is −7.4 + 17i along a, 5.5 + 20i along b and −3.2 + 21i along c.", "The remaining notes are on the crystal's structure and ground state.", "The crystal's relaxation began in space group C2/m with 6 atoms in the primitive cell, and ended within 0.03 Å of the higher symmetry of space group Cmmm."]}, "run_times": {"this_property": ["r²SCAN single point with independent-particle optics (6 atoms, 864 k-points, 432-point k-mesh for the optics, 103 bands, k·p interpolation between the k-points, spin-polarised): 59 s on 16 vCPUs (AMD EPYC)."]}}